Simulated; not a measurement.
{"formula": "Zn2NI", "space_group": "Pnma", "property": "infrared spectrum", "method": {"name": "r²SCAN, from the harmonic vibrations at Γ and the Born charges", "program": "dft", "known_error": "In our tests of r²SCAN on 200 measured infrared and Raman lines of 41 crystals, half of the frequencies were within 1.6% and nine in ten within 7%, soft ones worst, but no intensity was compared with a measurement."}, "notes": ["By symmetry, the optical modes are 6Ag + 3B1g + 6B2g + 3B3g, seen in Raman spectra alone; 8B1u + 5B2u + 8B3u, seen in infrared spectra alone; and 6Au, seen in neither.", "Only a few kinds of bond are examined in naming a mode's motion, so it may also stretch others.", "The lines are at their harmonic, transverse frequencies. Stability away from Γ wasn't calculated. Intensities are areas, averaged over directions and for a mole of the formula as it's written. A relative one has the largest as 100, and is null where symmetry forbids the line. Brackets give the direction of the field that is absorbed. Only the main shares of the kinetic energy are given.", "The values leave out spin–orbit coupling.", "The remaining notes are on the crystal's structure and ground state.", "The gap in r²SCAN is typically 20 to 30% too narrow, by our tests.", "With spin–orbit coupling a gap in r²SCAN is usually too narrow, so it needn't be nearer the real one than the gap without."], "caution": "Some of these results are doubtful; see the notes after them.", "values": {"infrared_active_lines": 21, "strongest_line_cm-1": 682, "its_intensity_km_per_mol": 496, "total_intensity_km_per_mol": 1771, "highest_polar_longitudinal_frequency_cm-1": 720, "lines": [{"frequency_cm-1": 16, "symmetry": "B2u (∥ b)", "relative_intensity": 0, "raman_active": false, "kinetic_energy": "Zn 99%"}, {"frequency_cm-1": 24, "symmetry": "Au", "relative_intensity": null, "raman_active": false, "kinetic_energy": "Zn 93%"}, {"frequency_cm-1": 36, "symmetry": "Au", "relative_intensity": null, "raman_active": false, "kinetic_energy": "I 69%, Zn 31%"}, {"frequency_cm-1": 51, "symmetry": "B2u (∥ b)", "relative_intensity": 18, "raman_active": false, "kinetic_energy": "Zn 50%, I 49%"}, {"frequency_cm-1": 52, "symmetry": "Au", "relative_intensity": null, "raman_active": false, "kinetic_energy": "Zn 76%, I 23%"}, {"frequency_cm-1": 55, "symmetry": "B3u (∥ a)", "relative_intensity": 0, "raman_active": false, "kinetic_energy": "Zn 95%"}, {"frequency_cm-1": 55, "symmetry": "Ag", "relative_intensity": null, "raman_active": true, "kinetic_energy": "I 95%"}, {"frequency_cm-1": 67, "symmetry": "B1u (∥ c)", "relative_intensity": 17, "raman_active": false, "kinetic_energy": "I 51%, Zn 48%"}, {"frequency_cm-1": 68, "symmetry": "B2g", "relative_intensity": null, "raman_active": true, "kinetic_energy": "I 100%"}, {"frequency_cm-1": 71, "symmetry": "B3u (∥ a)", "relative_intensity": 6, "raman_active": false, "kinetic_energy": "I 72%, Zn 27%"}, {"frequency_cm-1": 76, "symmetry": "Ag", "relative_intensity": null, "raman_active": true, "kinetic_energy": "Zn 95%"}, {"frequency_cm-1": 80, "symmetry": "B1g", "relative_intensity": null, "raman_active": true, "kinetic_energy": "Zn 99%"}, {"frequency_cm-1": 83, "symmetry": "B3g", "relative_intensity": null, "raman_active": true, "kinetic_energy": "Zn 95%"}, {"frequency_cm-1": 83, "symmetry": "B3u (∥ a)", "relative_intensity": 5, "raman_active": false, "kinetic_energy": "I 74%, Zn 25%"}, {"frequency_cm-1": 90, "symmetry": "B1u (∥ c)", "relative_intensity": 0, "raman_active": false, "kinetic_energy": "Zn 75%, I 24%"}, {"frequency_cm-1": 90, "symmetry": "Ag", "relative_intensity": null, "raman_active": true, "kinetic_energy": "I 100%"}, {"frequency_cm-1": 100, "symmetry": "B1g", "relative_intensity": null, "raman_active": true, "kinetic_energy": "I 99%"}, {"frequency_cm-1": 100, "symmetry": "B1u (∥ c)", "relative_intensity": 0, "raman_active": false, "kinetic_energy": "I 75%, Zn 25%"}, {"frequency_cm-1": 102, "symmetry": "B2g", "relative_intensity": null, "raman_active": true, "kinetic_energy": "I 92%"}, {"frequency_cm-1": 102, "symmetry": "B3g", "relative_intensity": null, "raman_active": true, "kinetic_energy": "I 95%"}, {"frequency_cm-1": 108, "symmetry": "B2u (∥ b)", "relative_intensity": 0, "raman_active": false, "kinetic_energy": "Zn 99%"}, {"frequency_cm-1": 109, "symmetry": "B2g", "relative_intensity": null, "raman_active": true, "kinetic_energy": "Zn 91%"}, {"frequency_cm-1": 129, "symmetry": "B1u (∥ c)", "relative_intensity": 0, "raman_active": false, "kinetic_energy": "Zn 99%"}, {"frequency_cm-1": 129, "symmetry": "B3u (∥ a)", "relative_intensity": 0, "raman_active": false, "kinetic_energy": "Zn 98%"}, {"frequency_cm-1": 131, "symmetry": "Au", "relative_intensity": null, "raman_active": false, "kinetic_energy": "Zn 97%"}, {"frequency_cm-1": 145, "symmetry": "Ag", "relative_intensity": null, "raman_active": true, "kinetic_energy": "Zn 83%"}, {"frequency_cm-1": 151, "symmetry": "Au", "relative_intensity": null, "raman_active": false, "kinetic_energy": "Zn 83%, N 17%"}, {"frequency_cm-1": 179, "symmetry": "B2u (∥ b)", "relative_intensity": 6, "raman_active": false, "kinetic_energy": "Zn 86%"}, {"frequency_cm-1": 179, "symmetry": "B1u (∥ c)", "relative_intensity": 5, "raman_active": false, "kinetic_energy": "Zn 86%"}, {"frequency_cm-1": 179, "symmetry": "B3u (∥ a)", "relative_intensity": 4, "raman_active": false, "kinetic_energy": "Zn 90%"}, {"frequency_cm-1": 255, "symmetry": "B2g", "relative_intensity": null, "raman_active": true, "kinetic_energy": "Zn 88%"}, {"frequency_cm-1": 266, "symmetry": "B3u (∥ a)", "relative_intensity": 1, "raman_active": false, "kinetic_energy": "Zn 84%, N 16%"}, {"frequency_cm-1": 346, "symmetry": "B1u (∥ c)", "relative_intensity": 0, "raman_active": false, "kinetic_energy": "Zn 99%"}, {"frequency_cm-1": 543, "symmetry": "Ag", "relative_intensity": null, "raman_active": true, "kinetic_energy": "N 99%", "motion": "stretches Zn–N"}, {"frequency_cm-1": 551, "symmetry": "B2g", "relative_intensity": null, "raman_active": true, "kinetic_energy": "N 92%", "motion": "stretches Zn–N"}, {"frequency_cm-1": 573, "symmetry": "B1u (∥ c)", "relative_intensity": 58, "raman_active": false, "kinetic_energy": "N 93%", "motion": "stretches Zn–N"}, {"frequency_cm-1": 596, "symmetry": "B3g", "relative_intensity": null, "raman_active": true, "kinetic_energy": "N 100%", "motion": "stretches Zn–N"}, {"frequency_cm-1": 608, "symmetry": "B1g", "relative_intensity": null, "raman_active": true, "kinetic_energy": "N 100%", "motion": "stretches Zn–N"}, {"frequency_cm-1": 611, "symmetry": "B3u (∥ a)", "relative_intensity": 1, "raman_active": false, "kinetic_energy": "N 83%, Zn 17%", "motion": "stretches Zn–N"}, {"frequency_cm-1": 619, "symmetry": "B2g", "relative_intensity": null, "raman_active": true, "kinetic_energy": "N 94%", "motion": "stretches Zn–N"}, {"frequency_cm-1": 630, "symmetry": "Ag", "relative_intensity": null, "raman_active": true, "kinetic_energy": "N 83%, Zn 17%", "motion": "stretches Zn–N"}, {"frequency_cm-1": 652, "symmetry": "B3u (∥ a)", "relative_intensity": 97, "raman_active": false, "kinetic_energy": "N 84%, Zn 16%", "motion": "stretches Zn–N"}, {"frequency_cm-1": 656, "symmetry": "B1u (∥ c)", "relative_intensity": 36, "raman_active": false, "kinetic_energy": "N 88%", "motion": "stretches Zn–N"}, {"frequency_cm-1": 673, "symmetry": "Au", "relative_intensity": null, "raman_active": false, "kinetic_energy": "N 81%, Zn 19%", "motion": "stretches Zn–N"}, {"frequency_cm-1": 682, "symmetry": "B2u (∥ b)", "relative_intensity": 100, "raman_active": false, "kinetic_energy": "N 82%, Zn 18%", "motion": "stretches Zn–N"}]}, "structure": {"cell": {"a": 6.378, "b": 6.252, "c": 7.952}, "sites": [["Zn", "4a", 0, 0, 0], ["Zn", "4c", 0.1564, 0.25, 0.2992], ["N", "4c", 0.4434, 0.25, 0.3734], ["I", "4c", 0.4174, 0.25, 0.8827]], "relaxed_in": "r²SCAN", "starting_structure": "a calculated one from the Materials Project"}, "ground_state": {"method": "r²SCAN", "program": "dft", "energy_above_hull_meV_per_atom": 0, "magnetic_order": "none"}, "notes_on_the_results": {"notes": ["The second strongest line, at 652 cm⁻¹, is 97% as strong as the strongest, so a small error could make them change places.", "The Born charges, as means over directions and each element's atoms, are 2.10 for Zn, −2.49 for N and −1.71 for I. A line's dipole needn't follow from the mean Born charges, since their principal values run from 1.39 to 2.35 for Zn.", "The lowest vibration at Γ, at 16 cm⁻¹, is too near zero to tell whether the crystal would distort."]}, "run_times": {"this_property": ["r²SCAN DFPT Γ-point phonons, permittivity and Born charges with their ground state (16 atoms, 54 k-points, further k-points of its own for the field's response): 71 s on 16 vCPUs (AMD EPYC).", "r²SCAN DFPT Γ-point phonons with their ground state (16 atoms, 200 k-points): 1.8 min on 16 vCPUs (AMD EPYC).", "Together these used 47 vCPU-minutes."]}}